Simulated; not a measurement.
{"property": "core-level binding energies and their shifts (XPS)", "surface": "bare Ir(111)", "species": "COS (carbonyl sulfide), after a reaction on the surface. It is split into CO (bonded to the surface's Ir) and S (bonded to the surface's Ir). Within the adsorbate 1 S–C bond opened.", "structure_from": "r²SCAN+rVV10 in our DFT code relaxed it, after a search with a learned potential. That search was for the whole adsorbate and met this product on the way, so other products may lie lower, and the barrier to it wasn't calculated. In that functional it lies at -4.16 eV from the clean slab and the free adsorbate.", "series": ["Core levels of the products of the adsorption of COS on the close-packed faces of bare metals, changing the metal"], "slab": "The slab was cut from the bulk crystal, with 4 atomic layers. The lowest 2 are held at the bulk's places. Here its cell has 64 Ir, O, C and S in all, on 1.02 nm², which makes 0.98 of the added species per nm².", "definition": "A binding energy is the energy that takes one electron out of that atom's core shell, with the other electrons relaxed and the nuclei held, as in the main line of an X-ray photoelectron spectrum (XPS). It counts from the Fermi level. For a shift from a gas, the clean face's work function is added. A shift is this line less the other, so that a positive one is a higher binding energy. Its initial-state part is the change in the depth of the shell's Kohn–Sham level without a hole, and its final-state part is the rest, which is negative where the hole is better screened. Satellites, multiplets and vibrations are left out.", "method": "Plane-wave PAW DFT in VASP 6.6.1, in r²SCAN, RPBE and PBEsol, all on that one structure, with a cutoff of 450 eV, real-space projectors, Gaussian smearing of 0.15 eV, a shifted 3×3 mesh, and the Coulomb kernel cut off across the vacuum. The PAW files are Ir, O, C and S_GW. Each energy is the difference of two self-consistent total energies, with and without the hole (ΔSCF). The hole is spherical and has no spin, and the rest of the core is frozen. The runs have no spin. The electron goes to the Fermi level. Our own classical correction, for a charge and its mirror image with the calculated dipole, takes out the repulsion of the hole's periodic images. Charges are Bader's, from critic2, and count the hole's own. They're only a rough guide to a shift, since a hole makes its atom's basin swell, and the border between two atoms of one element moves easily. So a species' gain of Bader electrons overstates what the hole draws from the slab, most of all where its atom is bonded to the surface. A bond here is a distance within about 0.4 Å of the sum of two covalent radii.", "scale": "The calculation gives only differences, so each functional is made to match one measured line of each element, which no shift depends on: S 2p3/2 at 170.2 eV in H2S gas (as given by Jolly, 1980); C 1s at 290.84 eV in CH4 gas (as given by Wang and Chong, 2025); O 1s at 539.9 eV in H2O gas (as given by Ozaki et al., 2016); Ir 4f7/2 at 60.8 eV from the Fermi level in iridium (as given by the X-Ray Data Booklet).", "known_errors": "Our lab check was on faces of metals, clean and with atoms or small molecules. r²SCAN missed 19 measured shifts of the substrate's own top atoms by 0.07 eV on average, or 20% of their mean size (RPBE by 0.06 eV and PBEsol by 0.06 eV), and by 0.1 at most, and had the right sign in 15 of the 15 of 0.2 eV or more. It missed 34 binding energies by 0.20 eV on average, or 0.05% (RPBE by 0.26 eV and PBEsol by 0.27 eV), and by 0.7 at most. In a change of those from one species or surface to another it missed by 0.29 eV, or 23% of the changes' mean size. That met our own marks. It had no case like this one, with such a species on this sort of substrate, so these values' errors may be larger. On the molecules by which we chose the PAW files, r²SCAN's shifts differed on average from those of all-electron PySCF, whose whole core relaxes, by 0.29 eV for S (6%; 6 molecules; 0.05 eV in the final-state part alone), 0.05 eV for C (1%; 10 molecules; 0.03 eV in the final-state part alone) and 0.03 eV for O (2%; 8 molecules; 0.05 eV in the final-state part alone). No all-electron calculation has tested the frozen core of Ir. In tests on Al, Cu or Ru, a line moved by 0.02 eV on average and 0.07 at most with the holes twice as far apart, at the same coverage (6 holes, in PBEsol); by 0.01 eV on average and 0.02 at most with a finer k-mesh (6 holes, in PBEsol); by 0.04 eV on average and 0.14 at most with a cutoff of 600 eV and exact projectors (6 holes, in r²SCAN). At the top of a tall species the holes' distance moved one by 0.11 eV. No thicker slab of a metal was tested. No shift of a surface species from a free molecule was checked against measurements, and such a one also has the error of the face's vacuum level. The lines are for this coverage, and include the field of the species in the other cells. In three PBEsol tests outside metals, a quarter of the coverage moved a line by 0.14 to 0.37 eV, or 14 to 27% of the species' change to the vacuum level. A line also depends on its structure: bonds 0.02 Å shorter moved one molecule's Hf 4f by 0.22 eV.", "substrate": {"about": "Its own lines are of a hole in a supercell of 64 atoms of the bulk crystal, at the slab's calculated lattice. The scales' crystals have lattices of their own, so even a pure metal's line can differ a little from the one that sets its scale.", "binding_energy_eV": {"Ir 4f7/2": {"r²SCAN": 60.81, "RPBE": 60.81, "PBEsol": 60.81}}, "clean_face's_work_function_eV": {"r²SCAN": 5.56, "RPBE": 5.35, "PBEsol": 5.64}, "work_function_with_the_species_in_r²SCAN_eV": 5.56}, "lines": [{"line": "S 2p3/2", "atom": "S1", "which_is": "S, bonded to 3 Ir of the surface", "atoms_like_it_with_itself": 1, "bond_lengths_ang": {"surface Ir": [2.28, 2.3, 2.3]}, "height_over_the_clean_face's_outermost_heavy_atom_ang": 1.7, "binding_energy_eV": {"r²SCAN": 161.98, "RPBE": 162.07, "PBEsol": 162.17}, "shifts": [{"from": "free COS's S bonded to C", "eV": {"r²SCAN": -3.14, "RPBE": -3.15, "PBEsol": -2.89}, "initial-state_part_in_r²SCAN_eV": 1.19, "final-state_part_in_r²SCAN_eV": -4.33}], "in_r²SCAN": {"bader_charge_without_and_with_the_hole_e": [-0.22, -0.3], "species'_gain_of_bader_electrons_with_the_hole": 1.09, "correction_for_the_hole's_images_already_included_eV": 0.0}}, {"line": "C 1s", "atom": "C2", "which_is": "C in CO, bonded to O, and to Ir of the surface", "atoms_like_it_with_itself": 1, "bond_lengths_ang": {"O": [1.15], "surface Ir": [1.83]}, "height_over_the_clean_face's_outermost_heavy_atom_ang": 2.1, "binding_energy_eV": {"r²SCAN": 286.13, "RPBE": 285.95, "PBEsol": 286.15}, "shifts": [{"from": "free COS's C bonded to O and S", "eV": {"r²SCAN": -3.7, "RPBE": -3.73, "PBEsol": -3.44}, "initial-state_part_in_r²SCAN_eV": -0.09, "final-state_part_in_r²SCAN_eV": -3.61}], "in_r²SCAN": {"bader_charge_without_and_with_the_hole_e": [1.02, 0.3], "species'_gain_of_bader_electrons_with_the_hole": 1.1, "correction_for_the_hole's_images_already_included_eV": 0.0}}, {"line": "O 1s", "atom": "O3", "which_is": "O in CO, bonded to C", "atoms_like_it_with_itself": 1, "bond_lengths_ang": {"C": [1.15]}, "height_over_the_clean_face's_outermost_heavy_atom_ang": 3.2, "binding_energy_eV": {"r²SCAN": 532.13, "RPBE": 532.09, "PBEsol": 532.16}, "shifts": [{"from": "free COS's O bonded to C", "eV": {"r²SCAN": -2.74, "RPBE": -2.83, "PBEsol": -2.61}, "initial-state_part_in_r²SCAN_eV": 0.33, "final-state_part_in_r²SCAN_eV": -3.07}], "in_r²SCAN": {"bader_charge_without_and_with_the_hole_e": [-1.12, -0.7], "species'_gain_of_bader_electrons_with_the_hole": 0.92, "correction_for_the_hole's_images_already_included_eV": -0.03}}, {"line": "Ir 4f7/2", "atom": "Ir4", "which_is": "surface Ir bonded to 9 Ir, and to S of the species", "atoms_like_it_with_itself": 3, "bond_lengths_ang": {"Ir": "2.68 to 2.80", "species S": [2.3]}, "height_over_the_clean_face's_outermost_heavy_atom_ang": 0.1, "binding_energy_eV": {"r²SCAN": 60.53, "RPBE": 60.53, "PBEsol": 60.53}, "shifts": [{"from": "the substrate's own line", "eV": {"r²SCAN": -0.28, "RPBE": -0.28, "PBEsol": -0.27}, "initial-state_part_in_r²SCAN_eV": -0.35, "final-state_part_in_r²SCAN_eV": 0.07}], "in_r²SCAN": {"bader_charge_without_and_with_the_hole_e": [0.02, -0.13], "range_of_the_like_atoms'_initial-state_shifts_from_this_one_eV": [-0.01, 0.05], "correction_for_the_hole's_images_already_included_eV": 0.0}}, {"line": "Ir 4f7/2", "atom": "Ir5", "which_is": "surface Ir bonded to 9 Ir, and to C of the species", "atoms_like_it_with_itself": 1, "bond_lengths_ang": {"Ir": "2.70 to 2.86", "species C": [1.83]}, "height_over_the_clean_face's_outermost_heavy_atom_ang": 0.2, "binding_energy_eV": {"r²SCAN": 61.06, "RPBE": 61.02, "PBEsol": 61.0}, "shifts": [{"from": "the substrate's own line", "eV": {"r²SCAN": 0.25, "RPBE": 0.21, "PBEsol": 0.19}, "initial-state_part_in_r²SCAN_eV": -0.09, "final-state_part_in_r²SCAN_eV": 0.34}], "in_r²SCAN": {"bader_charge_without_and_with_the_hole_e": [0.1, -0.06], "correction_for_the_hole's_images_already_included_eV": 0.0}}], "agreement_of_the_functionals": {"shifts_whose_sign_they_agree_on": 5, "shifts_whose_sign_they_disagree_on": 0, "their_mean_span": "0.17 eV, or 8% of the shifts' mean size"}, "clean_face's_top_atoms'_binding_energies_in_r²SCAN_eV": ["Ir bonded to 9 Ir, 0.0 Å deep: 60.34", "Ir bonded to 12 Ir, 2.2 Å deep: 60.96"], "structure": {"about": "In Å, with z along the outward normal. The atoms with lines are numbered, and the rest of the species and the slab's nearest atoms follow.", "cell_ang": [[10.844, 0.0, 0.0], [-5.422, 9.391, 0.0], [0.0, 0.0, 20.0]], "atoms": ["S1 0.00 0.00 0.00", "C2 -2.86 -1.65 0.35", "O3 -2.91 -1.68 1.50", "Ir4 -0.01 -1.62 -1.63", "Ir5 -2.79 -1.61 -1.48", "Ir 1.37 0.78 -1.64", "Ir -1.41 0.80 -1.63", "Ir 1.33 -3.94 -1.71", "Ir -5.48 -1.59 -1.71", "Ir -4.11 -3.96 -1.72", "Ir -1.37 -3.95 -1.71", "Ir -0.03 -3.14 -3.88", "Ir 1.32 -0.80 -3.87", "Ir 2.72 -1.61 -1.71", "Ir -1.39 -0.81 -3.85", "Ir -4.11 0.79 -1.71", "Ir -4.08 -0.81 -3.87", "Ir -2.74 -3.14 -3.87", "Ir -5.46 -6.23 -1.71"]}, "run_times": ["the ground state of a slab in VASP, in PBEsol and then RPBE and then r²SCAN (67 atoms): 2,360 s on 16 vCPUs (AMD EPYC).", "a core hole of a slab in VASP, in PBEsol and then RPBE and then r²SCAN, 5 runs (67 atoms): 1,489 to 2,341 s each on 16 vCPUs (AMD EPYC, Intel Xeon)."]}